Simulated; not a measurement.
{"formula": "Ba3MgRh2O9", "space_group": "P6_3/mmc", "property": "lattice thermal conductivity", "of": {"temperature_K": 300}, "method": {"name": "the phonons' Boltzmann equation with three-phonon, four-phonon and isotope scattering but none by electrons or spins, and wave-like tunnelling between branches, on forces from r²SCAN", "program": "The DFT code, phono3py 4.13 and FourPhonon 1.3, with our own scripts for the force constants", "known_error": "In our test on six metals, against the lattice's part in published calculations that have the electrons' scattering, three came within 15% and three were about 2 to 4 times too high, and four carbides and nitrides that we checked for their high values were 4 to 9 times too high."}, "notes": ["The crystal is taken as perfectly ordered, and any mixing of its elements on one kind of site, as in a solid solution, would usually lower the conductivity, and greatly if their masses differ widely.", "The conductivity is a mean over directions, for the perfect lattice as it is at 0 K, whether or not that survives to this temperature.", "The force constants were fitted to the forces in 22 randomly displaced supercells, without the long-range forces of Born charges, which need a gap.", "In r²SCAN the crystal has no gap, or one of under 0.1 eV. Heat that electrons carry, which is most of a good metal's, is left out, and so is their scattering of phonons. In our test, InAs, InSb and black phosphorus, whose calculated gaps are under 0.1 eV, came within 13% of their measured conductivities. Cu, TiC and θ-TaN came within 15% of the lattice's part in published calculations that have that scattering, but W was 4 times as high. Al was about 2 to 3.5 times as high as published even without it. TiN, HfN, TaC and NbC, which were checked for their high values, were 4 to 9 times as high as published lattice parts.", "The strongest bonds set the cubic forces' share, which says little of a loosely held atom.", "The carriers' medians are weighted by the heat that each mode carries, and that of the free path needn't be the product of the other two. These medians follow whichever modes still carry the heat, so more scattering can raise them.", "Branches are counted from the lowest at each wavevector.", "The phonons' mesh has 147 wavevectors, and a listed mode's share of the heat is that of all its equivalent wavevectors together. The modes nearest Γ also stand for the longer waves that the mesh misses, so their shares, and those of the lowest frequencies, depend on the mesh.", "Tunnelling between branches is in the conductivity, and is left out of the shares of the heat and of the medians.", "An element's sites are numbered in the order in which the structure lists them.", "The heat capacity and the diffusivity too are the vibrations' alone.", "The supercells' electrons are smeared by 0.2 eV, which weakens any anomaly that comes from the Fermi surface.", "Wavevectors q are in the reciprocal axes of the conventional cell.", "The remaining notes are on the crystal's structure and ground state.", "Without a U, r²SCAN can turn an insulating oxide or halide with moments into a metal.", "r²SCAN can give a metal moments that are too large, or that the real one lacks, and can choose the wrong order."], "caution": "Some of these results are doubtful; see the notes after them.", "structure": {"cell": {"a": 5.755, "c": 14.186}, "sites": [["Ba", "2b", 0, 0, 0.25], ["Ba", "4f", "1/3", "2/3", 0.0879], ["Mg", "2a", 0, 0, 0], ["Rh", "4f", "1/3", "2/3", 0.6545], ["O", "6h", 0.5171, 0.0342, 0.25], ["O", "12k", 0.1711, 0.3422, 0.5822]], "relaxed_in": "r²SCAN", "starting_structure": "a guess, made by putting other elements into another crystal's structure, and relaxing or resizing it with learned potentials"}, "values": {"conductivity_W_per_m_K": 3.8, "conductivity_by_axis_W_per_m_K": {"a": 3.7, "b": 3.7, "c": 3.8}, "isotopically_pure_conductivity_W_per_m_K": 3.8, "conductivity_in_100_nm_grains_W_per_m_K": 2.7, "frequency_below_which_heat_is_carried_in_100_nm_grains_cm-1": {"50%": 62, "90%": 222}, "percent_of_heat_by_the_lowest_three_branches_in_100_nm_grains": 48, "lattice_thermal_diffusivity_mm2_per_s": 1.5, "isochoric_heat_capacity_MJ_per_m3_K": 2.5, "heat_carriers": {"median_free_path_nm": 31, "median_speed_km_per_s": 2.6, "median_lifetime_ps": 11, "percent_of_heat_capacity_that_carries_half_the_heat": 0.61}, "frequency_below_which_heat_is_carried_cm-1": {"50%": 54, "90%": 164}, "percent_of_heat_by_frequency_cm-1": {"0 to 50": 31, "50 to 100": 50, "100 to 150": 6, "150 to 200": 4, "200 to 250": 3, "250 to 300": 2, "over 300": 4}, "percent_of_heat_by_branch": {"1": 16, "2": 22, "3": 17, "4": 5, "5": 14, "6": 1, "7 to 90": 25}, "modes_that_carry_the_most_heat": [{"branch": 3, "at": "q = (1/7, 0, 0)", "equivalent_wavevectors": 6, "frequency_cm-1": 52, "speed_km_per_s": 4.8, "lifetime_ps": 22, "percent_of_heat": 11.7}, {"branch": 5, "at": "q = (1/7, 0, 1/3)", "equivalent_wavevectors": 12, "frequency_cm-1": 62, "speed_km_per_s": 4.2, "lifetime_ps": 12, "percent_of_heat": 7.8}, {"branch": 2, "at": "q = (1/7, 0, 1/3)", "equivalent_wavevectors": 12, "frequency_cm-1": 39, "speed_km_per_s": 2.9, "lifetime_ps": 24, "percent_of_heat": 7.7}, {"branch": 5, "at": "q = (0, 0, 1/3)", "equivalent_wavevectors": 2, "frequency_cm-1": 44, "speed_km_per_s": 5.0, "lifetime_ps": 35, "percent_of_heat": 6.3}, {"branch": 2, "at": "q = (1/7, 0, 0)", "equivalent_wavevectors": 6, "frequency_cm-1": 31, "speed_km_per_s": 3.0, "lifetime_ps": 25, "percent_of_heat": 5.3}, {"branch": 1, "at": "q = (1/7, 0, 1/3)", "equivalent_wavevectors": 12, "frequency_cm-1": 37, "speed_km_per_s": 2.9, "lifetime_ps": 15, "percent_of_heat": 4.8}, {"branch": 1, "at": "q = (1/7, 0, 0)", "equivalent_wavevectors": 6, "frequency_cm-1": 25, "speed_km_per_s": 2.6, "lifetime_ps": 18, "percent_of_heat": 2.9}, {"branch": 1, "at": "q = (1/7, 1/7, 1/3)", "equivalent_wavevectors": 12, "frequency_cm-1": 52, "speed_km_per_s": 2.5, "lifetime_ps": 12, "percent_of_heat": 2.3}], "heat_capacity_weighted_anharmonic_linewidth_percent_of_frequency": 1.7, "cubic_forces_at_classical_thermal_displacements_percent_of_harmonic": 16, "four_phonon_percent_of_heat_carrying_phonons_scattering": 7, "tunnelling_percent_of_conductivity": 9}, "ground_state": {"method": "r²SCAN", "program": "dft", "energy_above_hull_meV_per_atom": 0, "magnetic_order": "antiferromagnetic", "kind_of_order_is_decided_in_this_method": false}, "notes_on_the_results": {"notes": ["The forces are those of the antiferromagnetic state that was calculated, at 0 K. Its spins then have less symmetry than the crystal, so the fit averages the force constants over their domains, and misses the harmonic forces by 2.5%. Heat that the spins carry is left out, and so is their scattering of phonons. That scattering would lower the lattice's part, above all where the spins are disordered.", "The conductivity would be 8% higher without four-phonon scattering, and 1% lower in the relaxation-time approximation.", "Our own correction for the longest sound waves, which phono3py's mesh samples poorly, gives 18% of the conductivity.", "The grains' walls are taken to scatter every phonon. The conductivity in grains includes 0.32 W/(m K) of tunnelling, which was calculated again with the walls' scattering added to the modes' widths.", "Tunnelling isn't calculated again for the mean values without four-phonon scattering and with one isotope of each element, but is held at 0.32 W/(m K).", "By the fitted force constants, the lowest optical mode at Γ is 58 cm⁻¹, moving the atoms mostly perpendicular to c, with 59% of its kinetic energy on Ba (59% on Ba2), 22% on O (20% on O2) and 15% on Rh; and the lowest mode of the waves that double the cell, at A, is 31 cm⁻¹, moving the atoms mostly perpendicular to c, with 55% of its kinetic energy on Ba (38% on Ba2 and 17% on Ba1), 24% on Rh and 19% on O (13% on O2). Under 40 cm⁻¹ the fit can be off by tens of cm⁻¹, and can hide a weak instability. A mode can be low because its atoms are heavy, so these shares needn't show which atom is held most loosely.", "A separate calculation of its harmonic spectrum, by frozen waves, found no imaginary mode at its own wavevectors.", "The remaining notes are on the crystal's structure and ground state.", "The magnetic order is undecided, since the lowest states are too close to rank with confidence.", "In its magnetic order, a distortion shifts atoms by up to 0.02 Å, which is averaged out in the structure that is given.", "The ground state leaves out spin–orbit coupling, which is strong on Rh, and can change or remove the moments, and with them the order and any gap."]}, "run_times": {"this_property": ["Drawing of randomly displaced supercells: 5 s on 4 vCPUs (AMD EPYC).", "r²SCAN single point, 18 runs (spin-polarised): from 3.9 min (180 atoms, 10 k-points) to 10 min (300 atoms, 2×2×2 k-mesh) on 16 vCPUs (AMD EPYC), summing to 2.3 h.", "r²SCAN single point, 8 runs (spin-polarised): from 5.5 min (180 atoms, 3×3×3 k-mesh) to 12 min (300 atoms, 12 k-points) on 32 vCPUs, summing to 62 min.", "phono3py and FourPhonon, phonon Boltzmann transport with three-phonon scattering and randomly sampled four-phonon processes, after a fit of force constants to given forces (30 atoms, 147 three-phonon q-points): 5.2 min on 16 vCPUs (AMD EPYC).", "Together these used 71 vCPU-hours."]}}